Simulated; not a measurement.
{"formula": "La8Ir3PtAu4", "space_group": "R-3m", "property": "relaxed structure and formation energy", "method": {"name": "r²SCAN", "program": "our DFT code", "known_error": "On alloys and other crystals with few anions or none in our tests, it missed measured formation enthalpies by 0.05 eV per atom and volumes by 1.5% on average. Its competing phases and elements may have used any of our builds. Put on one zero, their energies agreed within 0.13 meV per atom in nine of ten, but about one magnetic run in fifty ended in another state."}, "notes": ["A learned potential took the relaxation's first steps, and DFT finished it. No distortion of lower symmetry was looked for, except any that an order of spins or orbitals brings, so the crystal may be unstable against one.", "The values with spin–orbit coupling rest on a further run, with no atom moved. All the others leave it out. In our tests on six compounds, our DFT code and VASP differed by 0.01 eV per atom on average in the coupling's effect on the formation energy.", "The hull is built from a list of measured and predicted phases of these elements, in the same method. Most of those were relaxed by a learned potential and then loosely by DFT, which in a few left the potential's cell as it was.", "In our tests the cohesive energies of 22 transition metals missed by 0.4 eV per atom on average, and a compound carries its elements' errors in proportion.", "The states at the Fermi level are averaged over about 0.1 eV.", "A label such as La1 counts that element's sites, in the structure's order.", "The formation energy is relative to double hcp La, fcc Ir, fcc Pt and fcc Au.", "Our list of phases has no other structure of this formula, so none was compared."], "values": {"formation_energy_eV_per_atom": -0.911, "energy_above_hull_meV_per_atom": 33, "cohesive_energy_eV_per_atom": 5.42, "band_gap_eV": 0.0, "states_at_fermi_level_per_eV_per_atom": 0.54, "unenhanced_sommerfeld_coefficient_mJ_per_K2_per_mol_of_atoms": 1.26, "density_g_per_cm3": 9.85, "volume_Å3_per_atom": 28.13, "magnetic_order": "none", "formation_energy_with_spin_orbit_eV_per_atom": -0.881, "band_gap_with_spin_orbit_eV": 0.0, "states_at_fermi_level_with_spin_orbit_per_eV_per_atom": 0.54, "dimensions_of_bonding": 3, "is_polar": false, "nearest_neighbours_Å": {"La–Ir": 2.9, "La–Pt": 2.97, "La–Au": 3.13}, "neighbours": {"La1": "3 Ir at 2.92 Å and 3 Au at 3.18 Å", "La2": "2 Ir at 2.90 Å, 1 Pt at 2.97 Å and 3 Au (1 at 3.13 and 2 at 3.19 Å)", "Ir": "6 La (4 at 2.90 and 2 at 2.92 Å) [octahedron, angles 86 to 94°]", "Pt": "6 La at 2.97 Å [octahedron, angles 86 to 94°]", "Au1": "6 La at 3.13 Å [octahedron, angles 83 to 97°]", "Au2": "6 La (2 at 3.18 and 4 at 3.19 Å) [octahedron, angles 84 to 96°]"}, "shortest_distances_of_other_pairs_Å": {"La–La": 3.98}, "lowest_mixture_of_other_formulas": [{"formula": "La2IrAu", "space_group": "C2/m", "share_of_atoms": 0.75, "formation_energy_eV_per_atom": -0.896, "structure_is_from": "our own calculations"}, {"formula": "La2PtAu", "space_group": "Pmma", "share_of_atoms": 0.25, "formation_energy_eV_per_atom": -1.089, "structure_is_from": "our own calculations"}], "energy_above_that_mixture_meV_per_atom": 33}, "structure": {"cell": {"a": 8.506, "c": 21.552}, "sites": [["La", "6c", 0, 0, 0.2399], ["La", "18h", 0.1632, 0.8368, 0.0929], ["Ir", "9d", 0.5, 0, 0.5], ["Pt", "3b", 0, 0, 0.5], ["Au", "3a", 0, 0, 0], ["Au", "9e", 0.5, 0, 0]], "relaxed_in": "r²SCAN", "before_relaxation": {"source": "a calculated one from the Alexandria database", "space_group": "R-3m", "cell": {"a": 8.536, "c": 21.592}, "sites": [["La", "6c", 0, 0, 0.2397], ["La", "18h", 0.1633, 0.8367, 0.093], ["Ir", "9d", 0.5, 0, 0.5], ["Pt", "3b", 0, 0, 0.5], ["Au", "3a", 0, 0, 0], ["Au", "9e", 0.5, 0, 0]]}}, "notes_on_the_results": {"notes": ["No lower state came from starting with parallel spins."]}, "run_times": {"relaxation_and_ground_state": ["The learned potential PET-MAD, first guess at the structure, which DFT may not use (16 atoms): 11 s on 4 vCPUs (AMD EPYC).", "Our DFT code, r²SCAN single point, 4 runs (16 atoms): from 15 s (4×4×4 k-mesh, light settings) to 39 s (4×4×4 k-mesh, spin-polarised, light settings) on 4 vCPUs (AMD EPYC), summing to 1.9 min.", "Our DFT code, r²SCAN single point (16 atoms, 8×8×8 k-mesh): 42 s on 16 vCPUs (AMD EPYC).", "Our DFT code, r²SCAN relaxation (16 atoms, 108 k-points, 5 steps): 20 s on 16 vCPUs (AMD EPYC).", "Our DFT code, r²SCAN single point with band energies (16 atoms, 5×5×5 k-mesh, bands at 65 k-points): 25 s on 16 vCPUs (AMD EPYC).", "Our DFT code, r²SCAN single point with density of states (16 atoms, 50 k-points, 400-point k-mesh for the density of states): 15 s on 16 vCPUs (AMD EPYC).", "Our DFT code, r²SCAN+SOC single point with density of states (16 atoms, 50 k-points, 400-point k-mesh for the density of states): 51 s on 16 vCPUs (AMD EPYC).", "Together these used 49 vCPU-minutes."]}}